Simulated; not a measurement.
{"formula": "AgCu3In4Te8", "space_group": "P1", "property": "refractive index and optical absorption", "method": {"name": "r²SCAN+rVV10 by independent particles, moved to HSE06's gap, without excitons, local fields, phonons or spin–orbit coupling", "program": "dft", "known_error": "In our tests on 54 crystals with direct gaps over 1.2 eV, it missed the refractive index measured below the gap by 3% on average, while Abbe numbers were about a quarter too high, and absorption near the edge was often only half the measured."}, "notes": ["The onsets share the error of HSE06's gap. In our tests on 80 compounds of Cu or Ag, HSE06 missed the measured gap by 0.35 eV on average, and was usually too narrow.", "The remaining notes are on the crystal's structure and ground state.", "The ground state's two gaps alone don't show whether spin–orbit coupling has inverted the bands.", "r²SCAN+rVV10 puts Cu's and Ag's filled d levels too high, so such a compound's gap is typically 0.6 to 1.1 eV too narrow, and can close.", "With spin–orbit coupling a gap in r²SCAN+rVV10 is usually too narrow, unless the bands are inverted, so it needn't be nearer the real one than the gap without."], "caution": "Some of these results are doubtful; see the notes after them.", "values": {"refractive_index_at_long_wavelengths": 3.17, "electronic_permittivity": 10.1, "refractive_index_at_589_nm": 3.96, "refractive_index_at_589_nm_by_polarisation": {"at 25° from b": 3.92, "at 26° from c": 3.97, "at 7° from a": 3.98}, "birefringence_at_long_wavelengths": 0.058, "birefringence_at_589_nm": 0.056, "abbe_number": null, "onset_of_direct_absorption_at_1_per_μm_eV": 1.03, "onset_above_band_gap_eV": 0.03, "onset_of_direct_absorption_at_10_per_μm_eV": 1.98, "direct_absorption_at_589_nm_per_μm": 15, "efficiency_of_an_ideal_solar_cell_0.5_μm_thick_by_direct_absorption_percent": 30.0}, "structure": {"cell": {"a": 6.255, "b": 7.669, "c": 11.719, "alpha": 77.33, "beta": 74.52, "gamma": 65.94}, "sites": [["Ag", "1a", 0, 0, 0], ["Cu", "1a", -0.002, 0.5024, 0.4978], ["Cu", "1a", 0.7463, 0.1274, 0.3798], ["Cu", "1a", 0.7517, 0.6254, 0.8675], ["In", "1a", 0.2471, 0.3764, 0.1273], ["In", "1a", 0.2506, 0.8768, 0.6197], ["In", "1a", 0.5002, 0.2561, 0.7444], ["In", "1a", 0.4981, 0.7466, 0.2529], ["Te", "1a", 0.0875, 0.813, 0.4357], ["Te", "1a", 0.1013, 0.3305, 0.9322], ["Te", "1a", 0.3682, 0.2085, 0.5452], ["Te", "1a", 0.4005, 0.6872, 0.0475], ["Te", "1a", 0.6386, 0.064, 0.1994], ["Te", "1a", 0.6573, 0.5658, 0.6828], ["Te", "1a", 0.8674, 0.9218, 0.8163], ["Te", "1a", 0.8731, 0.4206, 0.3301]], "relaxed_in": "r²SCAN+rVV10", "starting_structure": "a calculated one from the Materials Project"}, "ground_state": {"method": "r²SCAN+rVV10", "program": "dft", "energy_above_hull_meV_per_atom": 2, "magnetic_order": "none"}, "notes_on_the_results": {"notes": ["Every transition is moved up by 0.54 eV, which makes the least direct gap 1.00 eV, as in HSE06. That is also its band gap.", "The transition across r²SCAN+rVV10's least direct gap, at Γ, is allowed: its Kane energy 2|p|²/m is 8.66 eV, as a mean over polarisations. That is summed over the 3 transitions within about 0.03 eV of the lowest.", "The polarisations' onsets lie close together: their spread, from where one reaches 1 per μm to where all do, is 0.01 eV.", "Up to 8 eV, the mean ε₂, smoothed, has peaks of 11 at 2.4 eV and 13 at 5.0 eV.", "Light of 589 nm lies above the direct gap, so the index there is the real part of a complex one, which we haven't tested and which can change fast with the wavelength. The mean index doesn't rise from 656 nm to 486, where it is 3.71 and 3.11, so it has no Abbe number.", "Sunlight (AM1.5G) offers 48.3 mA/cm² above the band gap of 1.00 eV, of which a film 500 nm thick on a mirror, with no reflection at its front, absorbs 46.0. With only the radiative loss of a perfect absorber with that gap, a film's efficiency would be 30.0%. That is as uncertain as the absorption near the edge.", "The shift exceeds the gap that it corrects, so the strength of the absorption near the edge is uncertain.", "Spin–orbit coupling, which is left out, narrows the band gap by 0.25 eV, and may move the onsets by as much."]}, "run_times": {"this_property": ["HSE06 single point with band energies (16 atoms, 32 k-points, bands at 5 k-points): 86 s on 32 vCPUs (AMD EPYC).", "HSE06 single point (16 atoms, 32 k-points): 6.6 min on 32 vCPUs (AMD EPYC).", "r²SCAN+rVV10 single point with independent-particle optics, 2 runs (16 atoms, 80 k-points): 86 s (1 k-point for the optics, 22 empty bands) and 45 min (86 empty bands) on 16 vCPUs (AMD EPYC).", "Together these used 17 vCPU-hours."]}}